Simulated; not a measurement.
{"formula": "BeCdGe2As4", "space_group": "I-4", "property": "elastic stiffness", "method": {"name": "r²SCAN, from the stresses under strains of about 1% with the atoms relaxed, at 0 K", "program": "dft", "known_error": "In our tests of r²SCAN on semiconductors and insulators without moments, the bulk modulus was typically 6% from the measured one (167 crystals), and the shear modulus 4%, mostly too high (57)."}, "notes": ["The constants are the independent ones, in Voigt's notation, with x along a and y in the plane of a and b.", "The first three moduli are a polycrystal's, as Hill's means of Reuss's and Voigt's bounds, and they give the sound speeds and the Debye temperature. The hydrostatic bulk modulus is a single crystal's, in the limit of zero pressure. The minimum conductivity is Cahill's estimate of what vibrations alone would carry in the same solid fully disordered, at high temperature, and isn't the crystal's.", "An elastically stable crystal can still have unstable vibrations."], "values": {"bulk_modulus_GPa": 68.0, "shear_modulus_GPa": 41.5, "young_modulus_GPa": 104, "poisson_ratio": 0.25, "elastically_stable": true, "elastic_constants_GPa": {"C11": 107, "C12": 48.0, "C13": 48.8, "C33": 108, "C44": 53.0, "C66": 51.8, "C16": 0.5}, "density_g_per_cm3": 5.24, "hydrostatic_bulk_modulus_GPa": 68.0, "bulk_modulus_bounds_GPa": [68.0, 68.0], "shear_modulus_bounds_GPa": [39.8, 43.3], "universal_anisotropy_index": 0.43, "bulk_over_shear_modulus": 1.64, "young_moduli_along_x_y_z_GPa": [76.5, 76.5, 77.2], "linear_compressibilities_along_x_y_z_per_TPa": [4.97, 4.97, 4.77], "longitudinal_sound_speed_km_per_s": 4.85, "transverse_sound_speed_km_per_s": 2.82, "mean_sound_speed_km_per_s": 3.12, "debye_temperature_K": 330, "minimum_lattice_thermal_conductivity_W_per_m_K": 0.73}, "structure": {"cell": {"a": 5.66, "c": 11.203}, "sites": [["Be", "2a", 0, 0, 0], ["Cd", "2c", 0, 0.5, 0.25], ["Ge", "2b", 0, 0, 0.5], ["Ge", "2d", 0, 0.5, 0.75], ["As", "8g", 0.2254, 0.2497, 0.8849]], "relaxed_in": "r²SCAN", "starting_structure": "a calculated one from the Open Quantum Materials Database"}, "ground_state": {"method": "r²SCAN", "program": "dft", "energy_above_hull_meV_per_atom": 39, "magnetic_order": "none"}, "notes_on_the_results": {"notes": ["The remaining notes are on the crystal's structure and ground state.", "At its size, the gap in r²SCAN is typically 20 to 40% too narrow, by our tests, and can be under half the real one."]}, "run_times": {"this_property": ["r²SCAN relaxation in a fixed cell for the elastic constants, 5 runs (8 atoms, 300 k-points): from 12 s (2 steps) to 43 s (5 steps) on 16 vCPUs (AMD EPYC), summing to 2.4 min."]}}